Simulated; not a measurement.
{"formula": "CdZn3Se4", "space_group": "Amm2", "property": "band gap under pressure", "method": {"name": "r²SCAN+rVV10, from cells of slightly less and more volume with the shape and atoms relaxed, at 0 K", "program": "dft", "known_error": "In our tests of r²SCAN on nine mostly stiff crystals without moments, the gap's dE/d ln V was on average 1.0 eV from the measured one and its dE/dP 7 meV per GPa, though a soft crystal's error per GPa can be many times that."}, "notes": ["The remaining notes are on the crystal's structure and ground state.", "The gap in r²SCAN+rVV10 is typically 20 to 30% too narrow, by our tests."], "caution": "The crystal's structure or ground state is in some doubt; see the notes after the results.", "structure": {"cell": {"a": 4.057, "b": 8.147, "c": 11.548}, "sites": [["Cd", "2a", 0, 0, 0], ["Zn", "2a", 0, 0, 0.4969], ["Zn", "4e", 0.5, 0.2486, 0.2477], ["Se", "2b", 0.5, 0, 0.3722], ["Se", "2b", 0.5, 0, 0.8606], ["Se", "4d", 0, 0.2381, 0.6284]], "relaxed_in": "r²SCAN+rVV10", "starting_structure": "a calculated one from the Materials Project"}, "values": {"gap_slope_with_pressure_meV_per_GPa": 49.9, "gap_slope_with_log_volume_eV": -3.16, "least_direct_gap_slope_with_log_volume_eV": -3.16, "hydrostatic_bulk_modulus_GPa": 63.3}, "ground_state": {"method": "r²SCAN+rVV10", "program": "dft", "energy_above_hull_meV_per_atom": 19, "band_gap_eV": 1.46, "magnetic_order": "none"}, "notes_on_the_results": {"notes": ["With 2% less and more volume (steps of 0.02 in ln V), and the shape and atoms relaxed, the pressure changes by +1.32 and −1.21 GPa, which is a bulk modulus of 63.3 GPa. Each 1% of volume changes a by 0.35%, b by 0.33% and c by 0.31%.", "The r²SCAN+rVV10 gap changes by +63 meV when squeezed and by −63 meV when stretched, so dE/d ln V is −3.16 eV and dE/dP is 49.9 meV per GPa.", "The gap stays direct, so the least direct gap has nearly the same slope.", "The remaining notes are on the crystal's structure and ground state.", "Another structure of this formula, one from the Materials Project in space group P-43m, lies 6 meV per atom below the crystal."]}, "run_times": {"this_property": ["r²SCAN+rVV10 relaxation in a fixed cell, 6 runs (8 atoms, 224 k-points): from 10 s (2 steps) to 18 s (4 steps) on 16 vCPUs (AMD EPYC), summing to 77 s.", "r²SCAN+rVV10 single point with band energies, 3 runs (8 atoms, 54 k-points, bands at 38 k-points): 11 to 13 s each on 4 vCPUs (AMD EPYC), summing to 36 s.", "Together these used 23 vCPU-minutes."]}}